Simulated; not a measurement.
{"formula": "La2SnTe", "space_group": "C2/c", "property": "relaxed structure and formation energy", "method": {"name": "r²SCAN+rVV10", "program": "dft", "known_error": "On compounds with a large volume per atom in our tests, it missed measured formation enthalpies by 0.06 eV per atom and volumes by 1.7% on average. Its competing phases and elements may have used any of our builds. Put on one zero, their energies agreed within 0.13 meV per atom in nine of ten, but about one magnetic run in fifty ended in another state."}, "notes": ["A learned potential took the relaxation's first steps, and DFT finished it. No distortion of lower symmetry was looked for, except any that an order of spins or orbitals brings, so the crystal may be unstable against one.", "The values with spin–orbit coupling rest on a further run, with no atom moved. All the others leave it out.", "The hull is built from a list of measured and predicted phases of these elements, in the same method. Most of those were relaxed by a learned potential and then loosely by DFT, which in a few left the potential's cell as it was.", "The states at the Fermi level are averaged over about 0.1 eV.", "A label such as La1 counts that element's sites, in the structure's order.", "The formation energy is relative to double hcp La, grey Sn and trigonal Te.", "Our list of phases has no other structure of this formula, so none was compared."], "structure": {"cell": {"a": 9.249, "b": 18.436, "c": 8.001, "beta": 125.08}, "sites": [["La", "8f", 0.2379, 0.0626, 0.2427], ["La", "8f", 0.2465, 0.1877, 0.743], ["Sn", "4e", 0, 0.1898, 0.25], ["Sn", "4e", 0, 0.935, 0.25], ["Te", "4e", 0, 0.4395, 0.25], ["Te", "4e", 0, 0.6854, 0.25]], "relaxed_in": "r²SCAN+rVV10", "before_relaxation": {"source": "a calculated one from the Alexandria database", "space_group": "C2/c", "cell": {"a": 9.266, "b": 18.443, "c": 8.013, "beta": 125.08}, "sites": [["La", "8f", 0.2406, 0.0627, 0.2445], ["La", "8f", 0.2474, 0.1876, 0.7448], ["Sn", "4e", 0, 0.1897, 0.25], ["Sn", "4e", 0, 0.9353, 0.25], ["Te", "4e", 0, 0.4393, 0.25], ["Te", "4e", 0, 0.6858, 0.25]]}}, "values": {"formation_energy_eV_per_atom": -1.429, "energy_above_hull_meV_per_atom": 11, "cohesive_energy_eV_per_atom": 5.04, "band_gap_eV": 0.0, "states_at_fermi_level_per_eV_per_atom": 0.17, "unenhanced_sommerfeld_coefficient_mJ_per_K2_per_mol_of_atoms": 0.41, "density_g_per_cm3": 6.24, "volume_Å3_per_atom": 34.89, "magnetic_order": "none", "formation_energy_with_spin_orbit_eV_per_atom": -1.431, "band_gap_with_spin_orbit_eV": 0.0, "states_at_fermi_level_with_spin_orbit_per_eV_per_atom": 0.18, "dimensions_of_bonding": 3, "is_polar": false, "nearest_neighbours_Å": {"La–Sn": 3.23, "La–Te": 3.29}, "neighbours": {"La1": "3 Sn (1 at 3.23 and 2 at 3.24 Å) and 3 Te (1 at 3.29, 1 at 3.30 and 1 at 3.32 Å)", "La2": "3 Sn at 3.23 Å and 3 Te (2 at 3.29 and 1 at 3.32 Å)", "Sn1": "6 La (4 at 3.23 and 2 at 3.24 Å) [octahedron]", "Sn2": "6 La (4 at 3.23 and 2 at 3.24 Å) [octahedron]", "Te1": "6 La (2 at 3.29, 2 at 3.30 and 2 at 3.32 Å) [TeLa₆ octahedron]", "Te2": "6 La (4 at 3.29 and 2 at 3.32 Å) [TeLa₆ octahedron]"}, "lowest_mixture_of_other_formulas": [{"formula": "La3SnTe2", "space_group": "C2/c", "share_of_atoms": 0.75, "formation_energy_eV_per_atom": -1.605, "structure_is_from": "Alexandria"}, {"formula": "LaSn", "space_group": "Cmcm", "share_of_atoms": 0.25, "formation_energy_eV_per_atom": -0.943, "structure_is_from": "the Materials Project"}], "energy_above_that_mixture_meV_per_atom": 11}, "notes_on_the_results": {"notes": ["Through its 3 Te, La1 shares edges with 3 La, and corners with 9 La (La–Te–La 88 to 179°). Through its 3 Te, La2 shares edges with 2 La, and corners with 11 La (La–Te–La 88 to 179°). That count leaves out Sn.", "The relaxed crystal is itself among the listed phases, one from Alexandria.", "No lower state came from starting with parallel spins.", "It has no gap, as the valence and conduction bands overlap, by at least 0.21 eV.", "With spin–orbit coupling it has no gap, as the valence and conduction bands overlap by at least 0.19 eV. Without it there is none, as they overlap by at least 0.21 eV. The two overlaps come from different k-points, so a change in them needn't all be the coupling's."]}, "run_times": {"relaxation_and_ground_state": ["The learned potential PET-MAD, first guess at the structure, which DFT may not use (16 atoms): 11 s on 4 vCPUs (Intel Xeon).", "r²SCAN+rVV10 single point, 4 runs (16 atoms): from 31 s (60 k-points, light settings) to 3.2 min (60 k-points, spin-polarised, light settings) on 4 vCPUs, summing to 5.9 min.", "r²SCAN+rVV10 single point (16 atoms, 162 k-points): 29 s on 16 vCPUs (Intel Xeon).", "r²SCAN+rVV10 relaxation (16 atoms, 75 k-points, 5 steps): 2.5 min on 4 vCPUs (Intel Xeon Platinum 8488C).", "r²SCAN+rVV10 single point with band energies, 2 runs (16 atoms, 90 k-points): 1.8 min (bands at 38 k-points) and 2.9 min (bands at 124 k-points) on 4 vCPUs (Intel Xeon).", "r²SCAN+rVV10 single point with band energies (16 atoms, 90 k-points, bands at 51 k-points): 63 s on 16 vCPUs (Intel Xeon).", "r²SCAN+rVV10 single point with density of states (16 atoms, 40 k-points, 320-point k-mesh for the density of states): 62 s on 4 vCPUs (AMD EPYC 9R45).", "r²SCAN+rVV10+SOC single point with density of states (16 atoms, 40 k-points, 320-point k-mesh for the density of states): 1.9 min on 16 vCPUs (Intel Xeon).", "r²SCAN+rVV10+SOC single point with band energies (16 atoms, 40 k-points, bands at 11 k-points): 3.6 min on 4 vCPUs (Intel Xeon Platinum 8259CL).", "Together these used 2.1 vCPU-hours."]}}